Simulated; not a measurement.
{"formula": "MgV2O4", "space_group": "P1", "property": "electric field gradients and quadrupole couplings", "method": {"name": "r²SCAN+U (U = 1 eV on V)", "program": "dft", "known_error": "In our tests on 74 crystals, none a known magnet or with a U, 83 quadrupole couplings lay typically 10% from the measured ones, but small ones can be far off, and in four salts with nearly degenerate d orbitals Fe's Mössbauer splittings were mostly 1.6 to 3 times too large."}, "notes": ["The gradients are for atoms at rest. Vzz is the tensor's principal value of largest size. A coupling is the size of eQVzz/h, for the isotope's tabulated quadrupole moment Q (Stone, IAEA, INDC(NDS)-0833, 2021). A site's number counts its element's sites in the structure's order.", "The gradients are those of the magnetic state, whose order, uneven filling of the orbitals or slight distortion can give a site a gradient or an asymmetry that the structure's symmetry forbids. Where it makes a site's atoms differ, the largest is given. An NQR line leaves out the hyperfine field of that order, which would split it.", "The remaining notes are on the crystal's structure and ground state.", "In our tests on oxides, the gap in r²SCAN with a U missed measured ones by 0.5 eV on average, and was about as often too wide as too narrow.", "r²SCAN+U can choose the wrong magnetic order, or give one to a crystal that really has none.", "With a U, an order of the d orbitals can distort a crystal far more than it really does."], "caution": "Some of these results are doubtful; see the notes after them.", "structure": {"cell": {"a": 5.937, "b": 5.942, "c": 14.588, "alpha": 90.21, "beta": 90.34, "gamma": 119.69}, "sites": [["Mg", "1a", 0, 0, 0], ["Mg", "1a", 0.0063, 0.005, 0.3746], ["Mg", "1a", 0.1667, 0.3323, 0.833], ["Mg", "1a", 0.3337, 0.6657, 0.6662], ["Mg", "1a", 0.5011, 0.9993, 0.5006], ["Mg", "1a", 0.8348, 0.6672, 0.1659], ["V", "1a", 0.1633, 0.8305, 0.8325], ["V", "1a", 0.3315, 0.161, 0.1663], ["V", "1a", 0.333, 0.6581, 0.2926], ["V", "1a", 0.3355, 0.6693, 0.0422], ["V", "1a", 0.5062, 0.4999, 0.5001], ["V", "1a", 0.6618, 0.3257, 0.957], ["V", "1a", 0.6658, 0.8342, 0.8334], ["V", "1a", 0.6687, 0.3296, 0.3364], ["V", "1a", 0.6687, 0.3382, 0.7104], ["V", "1a", 0.8339, 0.1626, 0.1675], ["V", "1a", 0.9983, 0.994, 0.6226], ["V", "1a", 0.9992, 0.4983, 0.4995], ["O", "1a", 0.0022, 0.0064, 0.2395], ["O", "1a", 0.0186, 0.5178, 0.7538], ["O", "1a", 0.1633, 0.3213, 0.0865], ["O", "1a", 0.1663, 0.8486, 0.0877], ["O", "1a", 0.1704, 0.8173, 0.5783], ["O", "1a", 0.1708, 0.3453, 0.5785], ["O", "1a", 0.313, 0.1473, 0.9128], ["O", "1a", 0.3314, 0.6704, 0.9105], ["O", "1a", 0.3375, 0.6613, 0.4225], ["O", "1a", 0.3669, 0.1901, 0.4188], ["O", "1a", 0.4945, 0.9855, 0.7536], ["O", "1a", 0.4972, 0.516, 0.7548], ["O", "1a", 0.5048, 0.0086, 0.2494], ["O", "1a", 0.5069, 0.4775, 0.2481], ["O", "1a", 0.6492, 0.8152, 0.5794], ["O", "1a", 0.666, 0.3254, 0.0904], ["O", "1a", 0.6669, 0.3368, 0.5791], ["O", "1a", 0.6849, 0.8499, 0.0871], ["O", "1a", 0.8277, 0.1879, 0.4193], ["O", "1a", 0.8297, 0.6463, 0.4205], ["O", "1a", 0.8336, 0.1491, 0.9118], ["O", "1a", 0.8352, 0.6777, 0.9136], ["O", "1a", 0.9779, 0.4802, 0.2489], ["O", "1a", 0.9988, 0.9943, 0.7552]], "relaxed_in": "r²SCAN+U (U = 1 eV on V)", "starting_structure": "a calculated one from the Alexandria database"}, "values": {"sites": {"Mg1": {"Vzz_1e21_V_per_m2": 0.22, "asymmetry": 0.86, "isotope": "25Mg", "quadrupole_coupling_size_MHz": 1.07, "highest_NQR_line_MHz": 0.29}, "Mg2": {"Vzz_1e21_V_per_m2": 0.134, "asymmetry": 0.76, "isotope": "25Mg", "quadrupole_coupling_size_MHz": 0.643, "highest_NQR_line_MHz": 0.177}, "Mg3": {"Vzz_1e21_V_per_m2": -0.23, "asymmetry": 0.97, "isotope": "25Mg", "quadrupole_coupling_size_MHz": 1.1, "highest_NQR_line_MHz": 0.293}, "Mg4": {"Vzz_1e21_V_per_m2": -0.3, "asymmetry": 0.93, "isotope": "25Mg", "quadrupole_coupling_size_MHz": 1.47, "highest_NQR_line_MHz": 0.392}, "Mg5": {"Vzz_1e21_V_per_m2": 0.39, "asymmetry": 0.98, "isotope": "25Mg", "quadrupole_coupling_size_MHz": 1.87, "highest_NQR_line_MHz": 0.497}, "Mg6": {"Vzz_1e21_V_per_m2": -0.44, "asymmetry": 0.37, "isotope": "25Mg", "quadrupole_coupling_size_MHz": 2.13, "highest_NQR_line_MHz": 0.624}, "V1": {"Vzz_1e21_V_per_m2": -6.63, "asymmetry": 0.63, "Vzz_axis": "at 85° to its shortest bond (to O)", "isotope": "51V", "quadrupole_coupling_size_MHz": 8.34, "highest_NQR_line_MHz": 1.71}, "V2": {"Vzz_1e21_V_per_m2": -7.0, "asymmetry": 0.42, "Vzz_axis": "at 86° to its shortest bond (to O)", "isotope": "51V", "quadrupole_coupling_size_MHz": 8.8, "highest_NQR_line_MHz": 1.85}, "V3": {"Vzz_1e21_V_per_m2": 0.4, "asymmetry": 0.81, "Vzz_axis": "at 32° to its shortest bond (to O)", "isotope": "51V", "quadrupole_coupling_size_MHz": 0.499, "highest_NQR_line_MHz": 0.099}, "V4": {"Vzz_1e21_V_per_m2": 0.87, "asymmetry": 0.79, "Vzz_axis": "at 35° to its shortest bond (to O)", "isotope": "51V", "quadrupole_coupling_size_MHz": 1.1, "highest_NQR_line_MHz": 0.219}, "V5": {"Vzz_1e21_V_per_m2": -6.69, "asymmetry": 0.81, "Vzz_axis": "at 80° to its shortest bond (to O)", "isotope": "51V", "quadrupole_coupling_size_MHz": 8.41, "highest_NQR_line_MHz": 1.67}, "V6": {"Vzz_1e21_V_per_m2": -0.85, "asymmetry": 0.75, "Vzz_axis": "at 48° to its shortest bond (to O)", "isotope": "51V", "quadrupole_coupling_size_MHz": 1.07, "highest_NQR_line_MHz": 0.216}, "V7": {"Vzz_1e21_V_per_m2": -6.71, "asymmetry": 0.62, "Vzz_axis": "at 85° to its shortest bond (to O)", "isotope": "51V", "quadrupole_coupling_size_MHz": 8.44, "highest_NQR_line_MHz": 1.74}, "V8": {"Vzz_1e21_V_per_m2": -7.06, "asymmetry": 0.57, "Vzz_axis": "at 69° to its shortest bond (to O)", "isotope": "51V", "quadrupole_coupling_size_MHz": 8.88, "highest_NQR_line_MHz": 1.84}, "V9": {"Vzz_1e21_V_per_m2": -0.86, "asymmetry": 0.39, "Vzz_axis": "at 50° to its shortest bond (to O)", "isotope": "51V", "quadrupole_coupling_size_MHz": 1.08, "highest_NQR_line_MHz": 0.228}, "V10": {"Vzz_1e21_V_per_m2": -7.19, "asymmetry": 0.23, "Vzz_axis": "at 74° to its shortest bond (to O)", "isotope": "51V", "quadrupole_coupling_size_MHz": 9.04, "highest_NQR_line_MHz": 1.93}, "V11": {"Vzz_1e21_V_per_m2": -0.65, "asymmetry": 0.39, "Vzz_axis": "at 49° to its shortest bond (to O)", "isotope": "51V", "quadrupole_coupling_size_MHz": 0.823, "highest_NQR_line_MHz": 0.174}, "V12": {"Vzz_1e21_V_per_m2": -6.78, "asymmetry": 0.4, "Vzz_axis": "at 79° to its shortest bond (to O)", "isotope": "51V", "quadrupole_coupling_size_MHz": 8.52, "highest_NQR_line_MHz": 1.8}, "O1": {"Vzz_1e21_V_per_m2": -1.0, "asymmetry": 0.58, "isotope": "17O", "quadrupole_coupling_size_MHz": 0.622, "highest_NQR_line_MHz": 0.176}, "O2": {"Vzz_1e21_V_per_m2": 2.79, "asymmetry": 0.2, "isotope": "17O", "quadrupole_coupling_size_MHz": 1.73, "highest_NQR_line_MHz": 0.514}, "O3": {"Vzz_1e21_V_per_m2": 3.01, "asymmetry": 0.79, "isotope": "17O", "quadrupole_coupling_size_MHz": 1.86, "highest_NQR_line_MHz": 0.509}, "O4": {"Vzz_1e21_V_per_m2": 2.69, "asymmetry": 0.23, "isotope": "17O", "quadrupole_coupling_size_MHz": 1.67, "highest_NQR_line_MHz": 0.494}, "O5": {"Vzz_1e21_V_per_m2": 3.13, "asymmetry": 0.3, "isotope": "17O", "quadrupole_coupling_size_MHz": 1.94, "highest_NQR_line_MHz": 0.571}, "O6": {"Vzz_1e21_V_per_m2": 2.75, "asymmetry": 0.61, "isotope": "17O", "quadrupole_coupling_size_MHz": 1.7, "highest_NQR_line_MHz": 0.481}, "O7": {"Vzz_1e21_V_per_m2": 3.1, "asymmetry": 0.19, "isotope": "17O", "quadrupole_coupling_size_MHz": 1.92, "highest_NQR_line_MHz": 0.572}, "O8": {"Vzz_1e21_V_per_m2": 2.85, "asymmetry": 0.76, "isotope": "17O", "quadrupole_coupling_size_MHz": 1.76, "highest_NQR_line_MHz": 0.485}, "O9": {"Vzz_1e21_V_per_m2": 2.88, "asymmetry": 0.83, "isotope": "17O", "quadrupole_coupling_size_MHz": 1.78, "highest_NQR_line_MHz": 0.484}, "O10": {"Vzz_1e21_V_per_m2": -1.42, "asymmetry": 0.53, "isotope": "17O", "quadrupole_coupling_size_MHz": 0.876, "highest_NQR_line_MHz": 0.25}, "O11": {"Vzz_1e21_V_per_m2": 2.87, "asymmetry": 0.8, "isotope": "17O", "quadrupole_coupling_size_MHz": 1.77, "highest_NQR_line_MHz": 0.485}, "O12": {"Vzz_1e21_V_per_m2": 2.98, "asymmetry": 0.17, "isotope": "17O", "quadrupole_coupling_size_MHz": 1.84, "highest_NQR_line_MHz": 0.55}, "O13": {"Vzz_1e21_V_per_m2": 2.61, "asymmetry": 0.04, "isotope": "17O", "quadrupole_coupling_size_MHz": 1.62, "highest_NQR_line_MHz": 0.485}, "O14": {"Vzz_1e21_V_per_m2": 2.17, "asymmetry": 0.52, "isotope": "17O", "quadrupole_coupling_size_MHz": 1.34, "highest_NQR_line_MHz": 0.384}, "O15": {"Vzz_1e21_V_per_m2": 2.84, "asymmetry": 0.16, "isotope": "17O", "quadrupole_coupling_size_MHz": 1.76, "highest_NQR_line_MHz": 0.525}, "O16": {"Vzz_1e21_V_per_m2": 2.71, "asymmetry": 0.4, "isotope": "17O", "quadrupole_coupling_size_MHz": 1.67, "highest_NQR_line_MHz": 0.488}, "O17": {"Vzz_1e21_V_per_m2": 2.89, "asymmetry": 0.71, "isotope": "17O", "quadrupole_coupling_size_MHz": 1.79, "highest_NQR_line_MHz": 0.497}, "O18": {"Vzz_1e21_V_per_m2": 3.13, "asymmetry": 0.32, "isotope": "17O", "quadrupole_coupling_size_MHz": 1.94, "highest_NQR_line_MHz": 0.57}, "O19": {"Vzz_1e21_V_per_m2": -1.92, "asymmetry": 0.69, "isotope": "17O", "quadrupole_coupling_size_MHz": 1.19, "highest_NQR_line_MHz": 0.332}, "O20": {"Vzz_1e21_V_per_m2": 0.83, "asymmetry": 0.89, "isotope": "17O", "quadrupole_coupling_size_MHz": 0.512, "highest_NQR_line_MHz": 0.138}, "O21": {"Vzz_1e21_V_per_m2": 2.92, "asymmetry": 0.17, "isotope": "17O", "quadrupole_coupling_size_MHz": 1.81, "highest_NQR_line_MHz": 0.539}, "O22": {"Vzz_1e21_V_per_m2": 3.08, "asymmetry": 0.74, "isotope": "17O", "quadrupole_coupling_size_MHz": 1.9, "highest_NQR_line_MHz": 0.526}, "O23": {"Vzz_1e21_V_per_m2": 2.32, "asymmetry": 0.4, "isotope": "17O", "quadrupole_coupling_size_MHz": 1.43, "highest_NQR_line_MHz": 0.418}, "O24": {"Vzz_1e21_V_per_m2": 2.88, "asymmetry": 0.75, "isotope": "17O", "quadrupole_coupling_size_MHz": 1.78, "highest_NQR_line_MHz": 0.491}}}, "ground_state": {"method": "r²SCAN+U", "program": "dft", "energy_above_hull_meV_per_atom": 56, "magnetic_order": "antiferromagnetic"}, "notes_on_the_results": {"notes": ["By Löwdin's projections, V10's d orbitals hold 3.30 electrons, and dxy + dx²−y² − (dxz + dyz)/2 − dz² is −0.65, with z along the axis of Vzz; V2's d orbitals hold 3.31 electrons, and dxy + dx²−y² − (dxz + dyz)/2 − dz² is −0.53, with z along the axis of Vzz; V8's d orbitals hold 3.30 electrons, and dxy + dx²−y² − (dxz + dyz)/2 − dz² is −0.53, with z along the axis of Vzz. These counts move charge from anions to cations, so they compare only between sites with like neighbours, and to about 0.03 electron. A positive imbalance makes Vzz more positive, but uneven p orbitals, which aren't counted, often outweigh it.", "Where the asymmetry is near 1, Vzz's sign and axis say little.", "The remaining notes are on the crystal's structure and ground state.", "The crystal's relaxation began in space group Cm with 42 atoms in the primitive cell, and didn't keep that symmetry.", "The crystal lies 56 meV per atom above another structure of this formula, one from the Materials Project in space group I4_1/a.", "The electrons with a U may settle in several states, and this is the lowest that a search found in this cell."]}, "run_times": {"this_property": ["r²SCAN+U single point with electric field gradients (84 atoms, 60 k-points, spin-polarised): 38 min on 16 vCPUs (AMD EPYC).", "r²SCAN+U single point (84 atoms, 60 k-points, spin-polarised): 11 min on 32 vCPUs (AMD EPYC).", "Together these used 16 vCPU-hours."]}}